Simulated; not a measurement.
{"fragment": "CN", "formula": "CN", "face": "CsCl-type RuSi(110)", "about": "Part of a network of reactions for the thermal atomic layer deposition of RuSi on itself. The slab was cut from the crystal at rev-vdW-DF2's lattice (a = 2.931 Å), and is 6.3 Å thick, with its lowest 50% of atoms held and Ru and Si outermost. In rev-vdW-DF2 it had the lowest surface energy of 8 endings of 5 low-index faces that aren't polar, each in its smallest cell, at chemical potentials midway between those of the film's equilibria with its two neighbouring solids. In rev-vdW-DF2's tests of this slab with Cl, CO and an adatom, a finer k-mesh than the energies' moved an energy of adsorption by up to 0.03 eV (1.5%), a wider cell (where the site was the same) by 0.02 eV (1.1%), and more held layers by 0.04 eV (2.2%), where the percentages are of those energies' mean size. The film is taken to be this form of the crystal, though it may grow in another, or be amorphous.", "method": "Plane-wave PAW DFT. rev-vdW-DF2 made the structures and vibrations, from starts that learned potentials proposed, and r²SCAN+rVV10, optB88-vdW and RPBE are single points on those structures. optB88-vdW is close kin to rev-vdW-DF2, so their agreement shows little, and RPBE has no dispersion, so it binds large fragments too weakly. A star marks what is adsorbed. Each fragment is alone in its cell on a clean face, where a film that grows is crowded and rough. Energies are electronic, with no zero-point energy unless they say so. The slab is Ru32Si32, with its lowest 32 atoms held, in a cell of 0.97 nm² by 22.5 Å, with a dipole correction. Its k-mesh is 2×2 shifted for structures and 3×3 for energies, which are extrapolated from a Gaussian smearing of 0.2 eV. Each energy had a search for lower electronic states. rev-vdW-DF2's also tested for a magnet, and the other methods have spin only where it found one. Free molecules and solids were relaxed in rev-vdW-DF2 too, in cells and meshes of their own, and each method has one cutoff for them and the slab. Atoms count as bonded within 1.22 times the sum of their covalent radii plus 0.1 Å, and hollows of different stacking aren't told apart. Wavenumbers are with the slab held still, so by the reduced mass the stretch of a bond to one of its atoms is too low, by up to about half where that atom is much the lighter.", "search": "The learned potential PET-MAD relaxed 40 starts, which were made by docking it at random sites. It then tried 16 changes to the lowest. Another learned potential relaxed 48 more starts. DFT relaxed 5 of the proposed structures.", "known_errors": ["Against 9 binding energies of H, O and small molecules on Ru, Rh and Ir, derived from measurements, the mean absolute error was 0.33 eV (29% of the mean size) in rev-vdW-DF2, 0.49 (43%) in r²SCAN+rVV10, 0.33 (29%) in optB88-vdW and 0.29 (25%) in RPBE. In rev-vdW-DF2, all of them were too strong. RPBE's error is mostly that of NH₃ and two alkanes, which it binds too weakly or not at all. In rev-vdW-DF2, 7 differences between them of over 0.2 eV (0.61 on average) were 25% off, and 100% had the right sign. So rev-vdW-DF2 missed our pass mark (0.2 eV and 25%, with differences under 50% off and 85% right in sign). Trends between faces are barely tested. No measured case had a halogen, a precursor or a large ligand, or was on Mo or a compound.", "A random 75 early fragments were searched again, about three times as hard and from another seed. In rev-vdW-DF2 that found a state over 0.1 eV lower (3% of a mean formation energy) in 6 of them, by at most 0.8 eV. The larger ones among them had had about 50 to 65 starts on PET-MAD, where later ones have 112."], "formation_energy_eV": {"reaction": "CH4(g) + NH3(g) → CN* + 3.5 H2(g)", "rev-vdW-DF2": 2.62, "r²SCAN+rVV10": 2.94, "optB88-vdW": 2.54, "RPBE": 3.1, "range": "0.56 eV, 20% of their mean size (0.40 eV without RPBE)", "signs": "agree"}, "in_rev-vdW-DF2": {"bonded": "C to 2 Ru; N to 1 Ru", "bonds_to_the_slab_Å": {"C1–Ru(s)": [2.02, 2.47], "N2–Ru(s)": [2.49]}, "own_bonds_Å": {"C1–N2": 1.19}, "bader_charge_e": -0.61, "bader_charges_e": {"C1": 0.6, "N2": -1.21}, "work_function_eV": {"clean": 5.14, "with_it": 5.67}, "d_band_centre_of_the_bonded_atoms_when_clean_eV": -1.33, "largest_move_of_a_slab_atom_Å": 0.16, "wavenumbers_cm-1": "82 142 274 284 411 1938", "poses_and_their_eV_above_it_on_the_structures_mesh": [["C to 2 Ru; N to 1 Ru", 0.0], ["C to 2 Ru", 0.0], ["C to 1 Ru", 0.06]], "structure_Å": "C1 0.00 0.00 1.67; N2 -0.58 -0.82 2.30; Ru(s) 0.64 0.90 -0.03; Ru(s) -1.01 -1.42 -0.08"}, "run_times": ["a search for a fragment's poses with the learned potential PET-MAD (66 atoms): 77 s on 16 vCPUs (AMD EPYC).", "relaxations with a learned potential, and not DFT (66 atoms): 6 s on one shared H100.", "rev-vdW-DF2 relaxation of a slab, 6 runs (64 to 66 atoms): 22 to 121 s each on 16 vCPUs (AMD EPYC, Intel Xeon).", "rev-vdW-DF2 single point on a slab, with a search for lower electronic states, 4 runs (64 to 66 atoms): 13 to 533 s each on 16 vCPUs (AMD EPYC, Intel Xeon).", "r²SCAN+rVV10 single point on a slab, with a search for lower electronic states, 2 runs (64 to 66 atoms): 57 to 250 s each on 16 vCPUs (AMD EPYC, Intel Xeon).", "optB88-vdW single point on a slab, with a search for lower electronic states, 2 runs (64 to 66 atoms): 25 to 33 s each on 16 vCPUs (AMD EPYC).", "RPBE single point on a slab, with a search for lower electronic states, 2 runs (64 to 66 atoms): 15 to 42 s each on 16 vCPUs (AMD EPYC, Intel Xeon).", "rev-vdW-DF2 force constants of an adsorbate by finite differences in the DFT code (66 atoms): 143 s on 16 vCPUs (AMD EPYC)."]}